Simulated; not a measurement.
{"formula": "CaPdAl", "space_group": "Imma", "property": "optical response and colour of a metal", "method": {"name": "r²SCAN", "program": "dft", "known_error": "In our tests on 21 metals, its reflectance near 633 nm missed the measured one by 4 percentage points in the median, but by 19 to 28 in copper, TiN and AuAl₂, and in an earlier test by 38 in VN."}, "notes": ["The spectrum is that of independent particles, without local fields or spin–orbit coupling. The free electrons' damping isn't calculated, but taken as 0.1 eV. The transitions between bands are smeared by 0.1 eV, and their lifetimes, which would smooth peaks and dips, are left out.", "A reflectance is a flat surface's at normal incidence, and the colour is that of its mirror reflection in daylight. They and ε are means over polarisations. The film is free-standing and has that mean ε, and the sunlight is AM1.5G. The sphere is far smaller than the wavelength, and a value for a range is a mean over photon energy.", "The lowest plasmon is taken as the first energy at which ε₁ rises through zero with an ε₂ under 2, or under 5 if that zero is sharp. The strongest peak of energy loss can lie far higher. Over 8 eV ε₁ often grazes zero, so the plasmon can be many eV wide, and another zero could have counted. Its energy hasn't been tested against measurement."], "values": {"unscreened_plasma_energy_of_free_electrons_eV": 5.12, "least_unscreened_plasma_energy_over_polarisations_eV": 4.06, "polarisation_of_plasmon_and_onset": "along a", "lowest_plasmon_eV": 12.34, "interband_onset_eV": null, "reflectance_percent": {"450 nm": 53, "550 nm": 66, "633 nm": 66, "650 nm": 67}, "permittivity_at_633_nm": {"ε1": -9.3, "ε2": 12}, "interband_ε2": {"0.5 eV": 71, "0.75 eV": 56, "1 eV": 27, "1.25 eV": 19, "1.5 eV": 15, "2 eV": 12, "3 eV": 5.9, "5 eV": 6.2}, "plasmonic_quality_−ε1/ε2_at_633_nm": 0.75, "colour_CIELAB": {"L*": 84, "a*": -2, "b*": 11, "C*": 11}, "sunlight_absorbed_by_an_opaque_piece_percent": 32, "daylight_through_a_10_nm_film_percent": 38, "width_of_hyperbolic_range_eV": 0.0, "absorption_of_a_small_sphere_in_water_um2_per_um3": {"400 to 700 nm": 31, "700 to 1350 nm": 5.0}, "mean_interband_ε2_from_800_to_2500_nm": 35}, "structure": {"cell": {"a": 5.452, "b": 5.703, "c": 7.462}, "sites": [["Ca", "4e", 0, 0.25, 0.632], ["Pd", "4a", 0, 0, 0], ["Al", "4c", 0.25, 0.25, 0.25]], "relaxed_in": "r²SCAN", "starting_structure": "a calculated one from the Alexandria database"}, "ground_state": {"method": "r²SCAN", "program": "dft", "energy_above_hull_meV_per_atom": 36, "magnetic_order": "none"}, "notes_on_the_results": {"notes": ["The free electrons' plasma energy is 5.12 eV (5.8 along a, 4.1 along b and 5.4 along c). The plasmon is given for light polarised along a, where the crystal conducts best. That polarisation's ε₁ first rises through zero at 3.78 eV, but with an ε₂ of 4.5 that is too damped to count as a plasmon. With such a loss a zero counts only if its width is under a fifth of its energy, and this one's width is 2.89 eV. The lowest zero that is sharp, or has little loss, is the plasmon at 12.34 eV.", "Up to 8 eV, the mean ε₂ of the transitions between bands has a local peak of 6.5 at 5.2 eV. For light polarised along a, the ε₂ of the transitions between bands is already over 1 at 0.3 eV, the lowest energy that is looked at, so no onset is given. A clear window, in which it stays under 1 just above the plasmon, is looked for only where the plasmon lies under 5 eV.", "At 633 nm, by axis, ε is −12 + 8.4i along a, −4.8 + 16i along b and −11 + 13i along c. Depending on the polarisation, it reflects 74% along a, 57% along b and 69% along c, a contrast of 17 points.", "Between 0.5 and 5 eV, a small sphere of it in water absorbs with its most prominent peak at 3.88 eV, where its cross-section for each volume is 68 μm² per μm³ and ε is −1.4 + 4.5i for the polarisation that absorbs most. The sphere's plasmon needs ε₁ near −3.5 and a small ε₂.", "From 3.78 eV to 4.35 eV, ε₁ is negative for one polarisation and positive for another, and that is the widest of several such stretches. But to count as hyperbolic it has to be larger in size than ε₂ in both, and no such range is 0.05 eV wide. Within that stretch it comes nearest at 4.11 eV, where ε is 0.75 + 4.7i along a, −0.52 + 4.3i along b and −0.71 + 4.3i along c.", "The remaining notes are on the crystal's structure and ground state.", "The crystal lies 36 meV per atom above another structure of this formula, one from the Materials Project in space group Pbcm."]}, "run_times": {"this_property": ["r²SCAN single point with independent-particle optics (6 atoms, 8×8×8 k-mesh, 87 bands, k·p interpolation between the k-points): 1.7 min on 4 vCPUs (Intel Xeon)."]}}